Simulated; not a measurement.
{"series": "Core levels after a step on TiN(111), with a full layer of O in the places of the next N, and H on one O in three: MCl₄ binds at O–H and loses Cl as HCl", "what_changes": "the central atom M", "about": "These values are gathered from the members' own records, and the series may have further members that aren't given here. A pair of members is compared in the methods that have both. The methods disagree on it if two put it in opposite orders, each by more than any stated margin, and it's otherwise too close to tell if one is within that margin. Signs are counted likewise. A percentage is null where the mean size is within the margin. Agreement between methods doesn't show that they're right.", "quantities": [{"quantity": "Cl 2p3/2 binding energy from the Fermi level, in eV", "methods_and_checks": ["Plane-wave PAW DFT in VASP 6.6.1, as the difference of total energies with and without a core hole, corrected on a surface for the hole's periodic images. Each functional takes the same structure, which r²SCAN+rVV10 in our DFT code relaxed, mostly from a learned potential's proposal. Each element's binding energies are tied to one measured line, so the functionals' agreement on their size shows little, and it's their changes between members that test them. The runs have a frozen core, and on our test molecules r²SCAN's 2p shifts of Al, Si, P and S were on average 6 to 7% larger than all-electron PySCF's, by up to 0.6 eV, and some metals' were off by as large a share or more. A small shift whose initial- and final-state parts nearly cancel can be off by a larger one. A member with unlike atoms of an element gives the sort that its note names. Unless the quantity names an element, that atom can be of another element from one member to the next, as the one that binds comes first. Outside metals each face has its own zero, its vacuum level, so a change of binding energy between faces includes that of their potentials, and spectra wouldn't show it as it stands. Members can differ in their site and coverage, and their own records have the known errors."], "members": [{"member": "Hf", "note": "2p3/2 of Cl in Cl3Hf, bonded to Hf; its sort is unchecked against measurements", "r²SCAN": 198.57, "RPBE": 198.56, "PBEsol": 198.54}, {"member": "Ti", "note": "2p3/2 of Cl in Cl3Ti, bonded to Ti; its sort is unchecked against measurements", "r²SCAN": 197.92, "RPBE": 197.93, "PBEsol": 197.95}], "agreement": {"margin": 0.1, "all methods": {"on_each_member's_sign": {"agree": 2, "disagree": 0}, "on_each_pair's_order": {"agree": 1, "disagree": 0}}, "RPBE against r²SCAN": {"on_each_member's_sign": {"agree": 2, "disagree": 0}, "on_each_pair's_order": {"agree": 1, "disagree": 0}, "mean_difference": 0.0, "mean_absolute_difference_as_percent_of_the_mean_size": 0.0, "mean_absolute_difference_in_changes_between_members_as_percent_of_their_mean_size": 3.1}, "PBEsol against r²SCAN": {"on_each_member's_sign": {"agree": 2, "disagree": 0}, "on_each_pair's_order": {"agree": 1, "disagree": 0}, "mean_difference": 0.0, "mean_absolute_difference_as_percent_of_the_mean_size": 0.0, "mean_absolute_difference_in_changes_between_members_as_percent_of_their_mean_size": 9.2}}}]}